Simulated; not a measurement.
{"formula": "Ag3UI2F6", "space_group": "C2/m", "property": "orbital make-up of the electronic states", "method": {"name": "r²SCAN+U (U = 1 eV on uranium), with Löwdin's projections of the states", "program": "dft", "known_error": "We haven't tested it with a U on an f shell, and without a U another choice of orbitals often changes a share by 10 to 60% of itself, and typically moves a centre by 0.1 eV, or by 0.3 for an early metal's d and 0.7 for a metal's p."}, "notes": ["The DFT code projects the states on free atoms' orbitals, made orthogonal by Löwdin's method, and our own script averages over energy, so counts and shares are approximate.", "A shell's centre is the mean energy of the middle 80% of its filled states, over all its element's atoms, and its marks are the means around their 10% and 90% points. Its count includes its share of the bonds, so a formally empty shell has one too.", "What a shell has below the lowest energy that is counted, as in the 2s bands of N, O and F, is left out, so its count can be short.", "Energies are from the valence-band top, and states are counted down to −12 eV. A shell may have gaps between its marks, so its centre is a mean and needn't be a level. Weight in a distant band can pull a mark far out, and the centre too.", "The U lowers the filled states of the shell that it acts on and raises the empty ones, so these figures depend on its size.", "In reality the 5f states of U are much changed by spin–orbit coupling and by correlation, which are left out, so their figures are only a rough guide.", "The shares of the highest filled and the lowest empty state are means over any states that are degenerate with them. Those within 0.3 eV can differ, since a flatter band nearby can outweigh that state.", "The rest of the states lies in shells that aren't named, such as most elements' outer s, or in no orbital, as between the atoms. Most metals' empty p shells aren't projected on, so their neighbours' counts and shares take in part of that weight.", "The d shell of U is wide enough to take in part of the neighbours' states, so its weight in the filled states can be too high.", "These states are calculated without spin–orbit coupling, which would split I 5p.", "The remaining notes are on the crystal's structure and ground state.", "The ground state's moments on uranium are the spins alone, without the orbital moments that spin–orbit coupling brings. The real moments on uranium, and their order, may be quite different, or they may vanish.", "In our tests on UO₂, CeO₂ and CeF₃, the gap in r²SCAN+U was about 1 to 3 eV too narrow (against the measured gaps in Chen and Kaltsoyannis, J. Phys. Chem. C 126, 11426, 2022; Lukens et al., Chemical Science, 2023; and Itoh et al., Journal of Luminescence, 2009).", "With spin–orbit coupling a gap in r²SCAN+U is usually too narrow, so it needn't be nearer the real one than the gap without.", "r²SCAN+U can choose the wrong magnetic order, or give one to a crystal that really has none."], "caution": "The crystal's structure or ground state is in some doubt; see the notes after the results.", "structure": {"cell": {"a": 14.505, "b": 7.471, "c": 4.937, "beta": 92.26}, "sites": [["Ag", "2a", 0, 0, 0], ["Ag", "4f", 0.25, 0.25, 0.5], ["U", "2d", 0, 0.5, 0.5], ["I", "4i", 0.1859, 0, 0.1445], ["F", "4i", 0.3782, 0, 0.7094], ["F", "8j", 0.0566, 0.2988, 0.7469]], "relaxed_in": "r²SCAN+U (U = 1 eV on uranium)", "starting_structure": "a calculated one from the Alexandria database"}, "values": {"filled_shells": {"Ag 4d": {"electrons_per_atom": 9.9, "centre_eV": -2.24, "lower_mark_eV": -3.5, "upper_mark_eV": -1.1}, "U 6d": {"electrons_per_atom": 1.3, "centre_eV": -5.45, "lower_mark_eV": -6.0, "upper_mark_eV": -4.8}, "U 5f": {"electrons_per_atom": 2.4, "centre_eV": -2.95, "lower_mark_eV": -5.0, "upper_mark_eV": -1.0}, "I 5p": {"electrons_per_atom": 5.3, "centre_eV": -1.96, "lower_mark_eV": -4.1, "upper_mark_eV": -0.4}, "F 2p": {"electrons_per_atom": 5.4, "centre_eV": -4.57, "lower_mark_eV": -5.7, "upper_mark_eV": -3.5}}, "shares_within_0.3_eV_of_the_valence_band_top_percent": {"I 5p": 48, "Ag 4d": 37, "F 2p": 2, "the rest": 12}, "shares_within_0.3_eV_of_the_conduction_band_bottom_percent": {"U 5f": 88, "F 2p": 10, "the rest": 2}, "shares_of_the_highest_filled_state_percent": {"I 5p": 45, "Ag 4d": 38, "F 2p": 2, "the rest": 15}, "shares_of_the_lowest_empty_state_percent": {"U 5f": 90, "F 2p": 6, "I 5p": 1, "the rest": 2}, "other_spins_edge_below_the_valence_band_top_eV": 0.0, "other_spins_edge_above_the_conduction_band_bottom_eV": 0.06, "top_and_bottom_have_opposite_spins": false}, "ground_state": {"method": "r²SCAN+U", "program": "dft", "energy_above_hull_meV_per_atom": 16, "magnetic_order": "ferromagnetic", "kind_of_order_is_decided_in_this_method": false}, "notes_on_the_results": {"notes": ["The remaining notes are on the crystal's structure and ground state.", "The magnetic order is undecided, since the lowest states are too close to rank with confidence.", "The electrons with a U may settle in several states, and this is the lowest that a search found in this cell."]}, "run_times": {"this_property": ["r²SCAN+U single point with density of states (12 atoms, 80 k-points, 891-point k-mesh for the density of states, spin-polarised): 1.8 min on 16 vCPUs (Intel Xeon)."]}}